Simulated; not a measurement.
{"material": "amorphous Nb₇₈Ga₁₅Ti₇ oxide", "nominal_atomic_percent": {"Ga": 4.52, "Nb": 23.53, "O": 69.83, "Ti": 2.11}, "how_its_cells_were_made": "The learned potential PET-MAD-S 1.6 cooled 6 melts of about 100 atoms (starting temperature 3200 to 3700 K) at 71 to 81 K/ps, with its pressure corrected to DFT's, to 45% of their starting temperature, and then to 300 K in a few ps. VASP, in r²SCAN+rVV10 without spin, then relaxed each glass's atoms and volume at 0 K. Springs kept the hot anions from pairing. So fast a quench leaves more disorder than a real glass has, and the composition may really crystallise or unmix.", "cell": "Number 6 of 6. One cell's values scatter about the glass's.", "atoms_in_the_cell": {"Ga": 4, "Nb": 24, "O": 70, "Ti": 2}, "structure": {"method": "A learned potential's quench, last relaxed in r²SCAN+rVV10 by our DFT code.", "cubic_cell_side_angstrom": 10.973, "positions_angstrom": {"Ga": [[8.82, 10.97, 7.71], [5.13, 9.64, 10.34], [5.39, 2.82, 8.04], [0.31, 4.9, 7.73]], "Nb": [[7.72, 2.22, 5.43], [7.05, 0.6, 2.73], [3.14, 4.63, 6.64], [3.9, 8.0, 5.21], [0.18, 6.72, 2.18], [7.84, 4.94, 6.79], [5.66, 5.33, 9.73], [4.23, 2.36, 3.83], [9.98, 7.0, 5.28], [2.87, 7.49, 8.71], [3.38, 4.84, 1.79], [1.01, 9.79, 6.94], [0.88, 9.23, 10.53], [1.62, 1.88, 0.4], [8.41, 8.91, 2.97], [9.69, 2.78, 9.19], [3.75, 10.09, 2.55], [4.19, 10.42, 7.24], [0.63, 3.7, 4.22], [0.64, 0.15, 3.55], [8.57, 3.41, 1.98], [8.49, 8.67, 10.33], [5.33, 1.87, 0.32], [6.43, 5.93, 4.0]], "O": [[4.75, 5.49, 3.13], [0.43, 1.9, 4.56], [10.03, 5.81, 1.09], [10.81, 4.9, 9.58], [0.17, 8.05, 6.23], [4.49, 3.08, 2.09], [4.58, 6.78, 9.11], [5.97, 1.78, 4.38], [10.76, 3.05, 7.76], [5.66, 3.18, 9.93], [3.98, 6.18, 6.3], [2.36, 0.03, 7.47], [9.98, 10.43, 3.26], [8.8, 8.26, 1.12], [2.29, 3.75, 3.44], [8.98, 3.59, 0.11], [8.98, 3.54, 5.64], [7.03, 2.2, 1.34], [2.16, 3.65, 0.8], [8.61, 1.32, 8.93], [9.91, 5.72, 6.8], [9.31, 7.17, 9.62], [0.46, 8.26, 1.16], [0.18, 2.1, 10.26], [1.88, 9.94, 2.61], [10.05, 9.83, 10.24], [3.7, 3.68, 8.12], [6.04, 4.78, 7.96], [7.21, 5.76, 10.49], [1.08, 8.72, 8.66], [3.11, 0.95, 3.64], [1.14, 10.25, 5.11], [3.96, 9.41, 8.98], [0.09, 5.76, 4.07], [8.29, 0.62, 6.06], [6.48, 4.5, 5.28], [5.74, 9.19, 7.01], [5.19, 0.57, 2.17], [1.3, 4.33, 6.02], [3.96, 10.06, 5.39], [4.53, 8.69, 3.36], [4.98, 1.07, 7.61], [4.07, 9.54, 0.85], [8.21, 9.31, 8.13], [2.48, 7.46, 4.41], [1.96, 5.86, 8.02], [4.39, 5.21, 0.3], [8.59, 8.5, 5.3], [1.65, 10.81, 10.82], [10.6, 10.8, 7.46], [8.36, 1.94, 3.42], [6.63, 8.66, 10.33], [3.87, 3.31, 5.42], [2.31, 7.71, 10.44], [1.98, 6.09, 1.98], [0.89, 1.4, 1.98], [5.87, 0.39, 10.41], [7.15, 10.16, 3.93], [10.06, 7.84, 3.4], [3.52, 1.55, 0.05], [5.86, 7.3, 5.13], [7.46, 6.73, 7.38], [10.28, 3.64, 2.78], [7.9, 10.45, 1.57], [2.9, 8.48, 6.95], [7.29, 7.48, 3.01], [7.55, 4.74, 2.58], [8.55, 4.34, 8.61], [8.28, 5.99, 5.03], [6.98, 2.79, 7.05]], "Ti": [[7.32, 8.4, 6.72], [9.28, 5.46, 10.29]]}}, "density": {"method": "The volume that VASP's r²SCAN+rVV10 gave after the learned potential's quench.", "known_error": "It was 4% from the measured density (root mean square) in 45 oxide glasses and dense films.", "g_per_cm3": 4.68}, "thermal_conductivity": {"method": "Calculated by the harmonic theory of Allen and Feldman, in r²SCAN+rVV10 without spin, by our plane-wave PAW DFT code. That relaxed the cell's atoms again at its volume, to 0.003 eV/Å, and found its force constants by perturbation theory, at 500 eV and Γ. They were interpolated to 4×4×4 wavevectors, with the long-ranged forces of the Born charges. A mode's diffusivity sums its couplings to the others by the heat flux, and we gave that sum's delta function a Gaussian's standard deviation of 1.1 meV, which is four spacings of the lower half of the modes. The modes have Bose–Einstein statistics, and the structure is frozen at every temperature. Anharmonicity, the long free paths of sound waves, any electrons' heat and a film's interfaces are left out.", "known_error": "It usually reads low, and it failed its check on films. For about 55 bulk oxide glasses at room temperature, it gave a median 0.8 of the measured value, and 0.65 to 1.1 for eight in ten. About a quarter of those were measured as diffusivities, which we multiplied by our own heat capacities. For 19 oxide and nitride films the median was 0.8 too, but that range was 0.5 to 1.6, and it predicted the changes between one laboratory's films no better than assuming none. In–Zn and In–Ga–Zn oxides read 0.45 to 0.75, and no oxide of Hf or Zr could be checked. Other temperatures are nearly unchecked, and the cold values can be much lower still, as Si₃N₄'s was at 100 K.", "cautions": ["Some of these results are doubtful; see the notes after them."], "at_300_k_w_per_m_k": 0.871, "along_x_y_and_z_at_300_k_w_per_m_k": [0.871, 0.89, 0.853], "by_temperature_w_per_m_k": {"100 K": 0.452, "150 K": 0.617, "200 K": 0.731, "250 K": 0.812, "300 K": 0.871, "400 K": 0.949, "500 K": 0.995, "600 K": 1.02}, "notes_on_the_results": {"cautions": ["In this cell, some interpolated modes away from Γ are imaginary, and are left out."]}}, "dielectric_response": {"method": "Perturbation theory in r²SCAN+rVV10 by our DFT code, on a shifted 2×2×2 mesh, with the ions' part from the harmonic modes at Γ. One soft mode can dominate that part in a cell.", "known_error": "These weren't themselves checked against measurements. In 356 oxide cells both constants were a median 2% above those of a method in VASP, whose static constant erred by about 25% against measured oxides. That one was 1.6 to 1.8 times too high for five of nine films with much La or Zr, and only 0.4 to 0.6 of the four highest measured constants, those of Nb₂O₅, SrTa₂O₆, LaLuO₃ and a bismuth borate.", "electronic_dielectric_constant": 4.73, "static_dielectric_constant": 23.6, "mean_born_charges_e": {"Ga": 3.67, "Nb": 6.19, "O": -2.48, "Ti": 5.17}}, "run_times": ["r²SCAN+rVV10 relaxation, perturbation theory with a field and Allen–Feldman sums in our DFT code (100 atoms): 594 s on 16 vCPUs (AMD EPYC)."]}